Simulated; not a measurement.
{"material": "ZrNi₃ on GaSb(110)", "family": "metallic compounds on III–V and II–VI semiconductors", "design": {"semiconductor": "GaSb", "face": "(110)", "contact": "ZrNi3"}, "name": "ZrNi₃ on GaSb(110)", "semiconductor": "GaSb", "semiconductor_face": "(110)", "contact": "ZrNi3", "contact_structure": "relaxed from COD 1523228", "contact_space_group": "P6_3/mmc", "spin": "none, so any magnetic order is left out", "terminating_element": null, "segregated_element": null, "method": "Periodic cells of alternating semiconductor and contact, each with two interfaces and its own orientation of the contact, which takes the strain. The learned potential PET-MAD chose each cell's endings and arrangement. Our DFT code then relaxed all but the semiconductor's middle in r²SCAN (PAW, 480 eV). A barrier joins r²SCAN's Fermi level to the bulk's HSE06 band edges through the electrostatic potential in that middle, with spin–orbit coupling in the valence edge. It and the interface energy are means of the cell's two interfaces. The interface energy is against the bulk semiconductor and the strained contact, whose strain energy is the learned potential's, at the chemical potentials given, which are in the middle of any range that is left free, and against the pure element for any added atoms. That with no reservoir has each cell at the potentials that favour it least, of those that the two crystals allow. A relaxation has settled once its forces are under 0.12 eV/Å and the next step promises under 0.03 eV, or once they are under 0.35 eV/Å and two steps have gained under 0.03 eV.", "check_against_measurements": {"summary": "This method failed its comparison with measurements on such contacts. Against 47 published barriers of cleanly laid contacts on III–V crystals, nearly all pure metals and two on an antimony-covered face, it was 0.30 eV off (root mean square), and 0.19 eV too low on average. The difference between two contacts on one crystal was 0.22 eV off, which is worse than the 0.17 eV of predicting none, though the difference between two semiconductors under one metal did beat that. These compounds, the ordered alloys and interface energies are unchecked. So these values are this method's, and aren't known to be a real contact's.", "properties": {}}, "notes": ["every interface is clean and at 0 K; the search lets the outer 3 to 4 Å of each crystal mix, which for a reactive metal can take up most or all of the contact, as that may be only 11 Å thick", "the search is short and can miss the lowest arrangement, and the barriers have no image lowering or band bending", "the k-mesh is shifted to leave out the zone's centre, so states at a band's very edge aren't sampled; a negative barrier means that the Fermi level lies in the band, and its size is rough", "VASP supplied the band edges' small steps from the k-mesh to the true extrema, and the spin–orbit shift"], "caution": "Some of these results are doubtful; see the notes after them.", "electron_barrier_eV": 0.26, "hole_barrier_eV": 0.28, "hse06_band_gap_eV": 0.54, "interface_energy_J_per_m2": 0.74, "interface_energy_with_no_reservoir_J_per_m2": 1.0, "values_are": "means over the cells", "cells_without_a_result": 0, "barrier_standard_error_eV": 0.1, "barrier_standard_error_is": "from the 0.14 eV by which such a contact's cells usually scatter", "chemical_potentials_against_the_elements_eV": {"Ga": -0.23, "Sb": -0.23, "Zr": -0.89, "Ni": -0.3}, "cells": [{"contact_face": "(20-21)", "contact_strains_percent": [7.0, -2.5], "area_angstrom2": 106.4, "formula": "Ga48Ni82Sb48Zr30", "electron_barrier_eV": 0.24, "hole_barrier_eV": 0.3, "interface_energy_J_per_m2": 0.68, "k_mesh": [4, 4, 1], "largest_force_eV_per_angstrom": 0.094, "relaxation_settled": true, "thickest_mixed_layer_angstrom": 2.6, "contact_atoms": 112, "contact_atoms_over_3.6_angstrom_from_the_semiconductors": 63, "structure_from_the_learned_potential": {"lattice_angstrom": [[8.672, 6.132, 0.0], [-8.672, 6.132, 0.0], [-6.199, 0.621, 39.784]], "species": ["Ni", "Ni", "Zr", "Ni", "Ni", "Ni", "Ni", "Zr", "Zr", "Ni", "Ni", "Ni", "Zr", "Ni", "Ni", "Ni", "Ni", "Zr", "Ni", "Ni", "Zr", "Ni", "Ni", "Ni", "Zr", "Ni", "Zr", "Ga", "Ga", "Ni", "Ni", "Ni", "Ni", "Sb", "Ga", "Ga", "Zr", "Sb", "Sb", "Sb", "Sb", "Sb", "Ga", "Sb", "Sb", "Ga", "Ga", "Ga", "Sb", "Ga", "Ga", "Ga", "Ga", "Sb", "Sb", "Sb", "Sb", "Sb", "Sb", "Sb", "Ga", "Ga", "Ga", "Ga", "Sb", "Sb", "Sb", "Sb", "Ga", "Ga", "Ga", "Ga", "Sb", "Sb", "Sb", "Sb", "Ga", "Ga", "Ga", "Ga", "Sb", "Sb", "Sb", "Sb", "Ga", "Ga", "Ga", "Ga", "Sb", "Sb", "Sb", "Sb", "Ga", "Ga", "Ga", "Ga", "Sb", "Sb", "Sb", "Sb", "Ga", "Ga", "Ga", "Ga", "Ga", "Sb", "Sb", "Sb", "Ga", "Ga", "Sb", "Ga", "Sb", "Ga", "Ga", "Ga", "Sb", "Ga", "Sb", "Sb", "Sb", "Ga", "Zr", "Sb", "Sb", "Sb", "Ga", "Ga", "Zr", "Zr", "Ni", "Ni", "Ni", "Ni", "Ni", "Ni", "Ni", "Zr", "Ni", "Zr", "Ni", "Ni", "Ni", "Ga", "Ni", "Ni", "Ni", "Ni", "Zr", "Ni", "Ni", "Zr", "Ni", "Ni", "Ni", "Ni", "Ni", "Zr", "Ni", "Zr", "Ni", "Ni", "Zr", "Zr", "Ni", "Ni", "Ni", "Ni", "Ni", "Ni", "Ni", "Ni", "Zr", "Zr", "Ni", "Ni", "Ni", "Ni", "Zr", "Zr", "Ni", "Ni", "Ni", "Ni", "Ni", "Ni", "Ni", "Ni", "Zr", "Zr", "Ni", "Ni", "Ni", "Ni", "Zr", "Zr", "Ni", "Ni", "Ni", "Ni", "Ni", "Ni", "Ni", "Ni", "Zr", "Zr", "Ni", "Ni"], "cartesian_positions_angstrom": [[-4.892, 6.351, -16.188], [5.906, 4.891, -16.215], [-0.598, 9.44, -16.115], [-2.802, 4.919, -16.145], [-0.617, 3.321, -16.069], [1.402, 1.882, -16.052], [1.645, 7.991, -16.126], [3.796, 6.463, -15.99], [-4.587, 8.862, -15.926], [2.118, 10.441, -15.947], [4.124, 9.066, -15.944], [6.498, 7.344, -15.925], [-0.197, 5.981, -15.774], [-0.2, 12.101, -15.868], [-2.441, 7.344, -15.723], [1.987, 4.382, -15.674], [-4.505, 4.849, -14.428], [-6.749, 6.234, -14.246], [-0.279, 1.733, -14.23], [-2.398, 9.309, -14.198], [-2.586, 3.124, -14.232], [1.968, 6.253, -13.985], [0.02, 7.942, -13.902], [2.257, 2.799, -13.851], [6.695, 5.713, -13.895], [-2.142, 5.703, -13.825], [2.539, 8.987, -13.888], [0.147, 4.067, -13.772], [4.13, 4.472, -13.806], [0.192, 10.403, -13.826], [-4.122, 7.31, -13.769], [4.195, 6.304, -12.321], [-0.112, 5.952, -12.302], [-1.956, 7.808, -12.252], [-4.063, 5.367, -12.245], [0.208, 12.088, -12.008], [2.153, 4.543, -11.847], [6.412, 7.606, -11.785], [-6.09, 7.579, -11.744], [1.892, 7.413, -11.598], [4.452, 4.856, -10.036], [-0.143, 4.706, -9.976], [-2.187, 9.233, -9.883], [-4.313, 4.49, -9.754], [0.001, 10.751, -9.732], [-2.129, 2.999, -9.648], [2.114, 9.203, -9.619], [2.23, 3.086, -9.554], [-2.17, 7.708, -7.665], [-0.029, 6.1, -7.663], [4.341, 6.096, -7.643], [-4.282, 6.115, -7.624], [-0.014, 12.249, -7.573], [2.162, 7.607, -7.537], [-6.485, 7.611, -7.517], [6.51, 7.626, -7.516], [-4.336, 4.599, -5.42], [0.0, 10.731, -5.42], [0.0, 4.599, -5.42], [4.336, 4.599, -5.42], [-2.168, 9.198, -5.42], [2.168, 3.066, -5.42], [2.168, 9.198, -5.42], [-2.168, 3.066, -5.42], [-2.168, 7.665, -3.252], [2.168, 1.533, -3.252], [2.168, 7.665, -3.252], [-2.168, 1.533, -3.252], [0.0, 0.0, -3.252], [4.336, 6.132, -3.252], [-4.336, 6.132, -3.252], [0.0, 6.132, -3.252], [0.0, 10.731, -1.084], [4.336, 4.599, -1.084], [-4.336, 4.599, -1.084], [0.0, 4.599, -1.084], [2.168, 3.066, -1.084], [-2.168, 3.066, -1.084], [-2.168, 9.198, -1.084], [2.168, 9.198, -1.084], [2.168, 1.533, 1.084], [-2.168, 1.533, 1.084], [-2.168, 7.665, 1.084], [2.168, 7.665, 1.084], [4.336, 6.132, 1.084], [0.0, 6.132, 1.084], [-8.672, 6.132, 1.084], [-4.336, 6.132, 1.084], [4.336, 4.599, 3.252], [0.0, 4.599, 3.252], [0.0, 10.731, 3.252], [-4.336, 4.599, 3.252], [-2.168, 3.066, 3.252], [2.168, 9.198, 3.252], [2.168, 3.066, 3.252], [-2.168, 9.198, 3.252], [-2.168, 1.533, 5.42], [2.168, 7.665, 5.42], [2.168, 1.533, 5.42], [-2.168, 7.665, 5.42], [0.0, 6.132, 5.42], [-4.336, 6.132, 5.42], [4.336, 6.132, 5.42], [0.0, 0.0, 5.42], [-2.156, 3.144, 7.493], [0.026, 4.586, 7.526], [-0.027, 10.655, 7.552], [-4.353, 4.61, 7.581], [2.176, 9.188, 7.601], [2.174, 3.031, 7.642], [4.321, 4.596, 7.651], [-2.224, 9.13, 7.688], [6.542, 7.583, 9.517], [-0.089, 6.204, 9.578], [-4.291, 6.271, 9.636], [0.153, 12.091, 9.718], [2.146, 7.626, 9.74], [4.348, 6.064, 9.92], [2.225, 1.655, 9.958], [-2.156, 7.765, 9.992], [-0.04, 4.678, 11.696], [-2.71, 2.752, 11.752], [-0.075, 1.737, 11.778], [5.17, 4.056, 11.912], [-4.414, 4.895, 11.925], [0.07, 10.589, 12.163], [2.141, 8.53, 12.256], [4.347, 6.901, 12.482], [-2.14, 7.508, 13.542], [2.249, 4.511, 13.661], [2.273, 10.547, 13.628], [4.277, 9.055, 13.644], [6.582, 7.499, 13.678], [0.053, 6.084, 13.807], [-4.325, 9.018, 13.885], [0.003, 0.093, 13.837], [-1.77, 10.128, 13.906], [-5.968, 7.026, 13.946], [0.388, 8.551, 13.917], [-1.758, 4.073, 14.064], [2.55, 7.046, 14.069], [4.819, 5.4, 14.135], [-3.901, 5.484, 14.238], [0.423, 2.376, 14.444], [6.928, 5.948, 15.585], [2.617, 9.058, 15.589], [-3.897, 7.396, 15.704], [2.528, 2.898, 15.738], [0.416, 10.51, 15.67], [0.472, 4.379, 15.742], [-1.875, 6.029, 15.733], [4.728, 7.472, 15.714], [-1.387, 8.446, 15.978], [-5.62, 5.373, 15.948], [2.95, 5.357, 16.087], [-1.362, 2.285, 16.02], [-3.559, 3.916, 16.011], [0.836, 7.001, 16.063], [0.881, 0.777, 16.108], [5.202, 3.888, 16.115], [0.81, 2.786, 17.589], [-3.54, 5.842, 17.579], [-5.682, 7.357, 17.718], [-1.381, 4.309, 17.69], [-1.342, 10.332, 17.711], [2.969, 7.288, 17.722], [4.978, 5.892, 17.778], [0.668, 8.966, 17.768], [-3.013, 8.286, 17.925], [1.298, 5.248, 17.949], [3.307, 3.837, 17.982], [-1.011, 6.916, 17.956], [-0.994, 0.68, 18.021], [-5.327, 3.769, 18.016], [1.185, 11.404, 18.1], [5.512, 8.351, 18.101], [3.311, 5.741, 19.587], [-1.015, 8.795, 19.575], [5.468, 4.159, 19.662], [1.133, 7.244, 19.679], [1.189, 1.04, 19.703], [-3.161, 4.136, 19.694], [-1.12, 2.715, 19.719], [-5.453, 5.773, 19.77], [-0.498, 11.262, 19.918], [3.83, 8.218, 19.926], [5.867, 6.787, 19.953], [1.552, 9.867, 19.977], [1.553, 3.662, 20.003], [-2.78, 6.73, 20.009], [-4.958, 8.225, 20.125], [-0.634, 5.179, 20.106], [-2.806, 2.578, 21.499], [-7.129, 5.638, 21.6], [-0.627, 1.022, 21.627], [-4.976, 4.103, 21.684], [3.706, 3.999, 21.699], [-0.646, 7.068, 21.714], [1.396, 5.666, 21.74], [-2.936, 8.711, 21.745], [2.052, 1.958, 21.926], [-2.322, 5.079, 21.953], [-0.278, 3.634, 21.95], [-4.566, 6.703, 22.028], [4.089, 6.637, 21.956], [-0.232, 9.673, 21.947], [6.264, 5.082, 21.99], [1.943, 8.157, 22.047]]}, "structure_relaxed_in_r2scan": {"lattice_angstrom": [[8.672, 6.132, 0.0], [-8.672, 6.132, 0.0], [-6.134, 0.624, 39.756]], "species": ["Ni", "Ni", "Zr", "Ni", "Ni", "Ni", "Ni", "Zr", "Zr", "Ni", "Ni", "Ni", "Zr", "Ni", "Ni", "Ni", "Ni", "Zr", "Ni", "Ni", "Zr", "Ni", "Ni", "Ni", "Zr", "Ni", "Zr", "Ga", "Ga", "Ni", "Ni", "Ni", "Ni", "Sb", "Ga", "Ga", "Zr", "Sb", "Sb", "Sb", "Sb", "Sb", "Ga", "Sb", "Sb", "Ga", "Ga", "Ga", "Sb", "Ga", "Ga", "Ga", "Ga", "Sb", "Sb", "Sb", "Sb", "Sb", "Sb", "Sb", "Ga", "Ga", "Ga", "Ga", "Sb", "Sb", "Sb", "Sb", "Ga", "Ga", "Ga", "Ga", "Sb", "Sb", "Sb", "Sb", "Ga", "Ga", "Ga", "Ga", "Sb", "Sb", "Sb", "Sb", "Ga", "Ga", "Ga", "Ga", "Sb", "Sb", "Sb", "Sb", "Ga", "Ga", "Ga", "Ga", "Sb", "Sb", "Sb", "Sb", "Ga", "Ga", "Ga", "Ga", "Ga", "Sb", "Sb", "Sb", "Ga", "Ga", "Sb", "Ga", "Sb", "Ga", "Ga", "Ga", "Sb", "Ga", "Sb", "Sb", "Sb", "Ga", "Zr", "Sb", "Sb", "Sb", "Ga", "Ga", "Zr", "Zr", "Ni", "Ni", "Ni", "Ni", "Ni", "Ni", "Ni", "Zr", "Ni", "Zr", "Ni", "Ni", "Ni", "Ga", "Ni", "Ni", "Ni", "Ni", "Zr", "Ni", "Ni", "Zr", "Ni", "Ni", "Ni", "Ni", "Ni", "Zr", "Ni", "Zr", "Ni", "Ni", "Zr", "Zr", "Ni", "Ni", "Ni", "Ni", "Ni", "Ni", "Ni", "Ni", "Zr", "Zr", "Ni", "Ni", "Ni", "Ni", "Zr", "Zr", "Ni", "Ni", "Ni", "Ni", "Ni", "Ni", "Ni", "Ni", "Zr", "Zr", "Ni", "Ni", "Ni", "Ni", "Zr", "Zr", "Ni", "Ni", "Ni", "Ni", "Ni", "Ni", "Ni", "Ni", "Zr", "Zr", "Ni", "Ni"], "cartesian_positions_angstrom": [[-4.929, 6.358, -16.187], [5.864, 4.882, -16.207], [-0.602, 9.44, -16.135], [-2.822, 4.927, -16.138], [-0.638, 3.323, -16.074], [1.405, 1.888, -16.07], [1.622, 7.987, -16.149], [3.763, 6.458, -16.016], [-4.6, 8.869, -15.934], [2.068, 10.446, -15.941], [4.102, 9.064, -15.925], [6.454, 7.346, -15.914], [-0.22, 5.99, -15.796], [-0.208, 12.114, -15.864], [-2.443, 7.361, -15.756], [1.966, 4.383, -15.693], [-4.534, 4.847, -14.426], [-6.754, 6.257, -14.261], [-0.287, 1.766, -14.246], [-2.393, 9.305, -14.2], [-2.586, 3.149, -14.223], [1.913, 6.253, -14.008], [-0.044, 7.945, -13.936], [2.233, 2.838, -13.871], [6.719, 5.696, -13.915], [-2.133, 5.738, -13.836], [2.454, 9.003, -13.908], [0.112, 4.109, -13.768], [4.143, 4.491, -13.825], [0.175, 10.43, -13.829], [-4.154, 7.338, -13.794], [4.281, 6.198, -12.213], [-0.069, 5.973, -12.246], [-1.96, 7.812, -12.254], [-4.085, 5.39, -12.26], [0.231, 12.022, -11.953], [2.162, 4.547, -11.887], [6.523, 7.595, -11.79], [-6.116, 7.599, -11.737], [2.007, 7.406, -11.592], [4.47, 4.825, -10.013], [-0.14, 4.738, -9.973], [-2.183, 9.186, -9.895], [-4.299, 4.519, -9.769], [0.011, 10.708, -9.698], [-2.117, 3.016, -9.668], [2.149, 9.194, -9.614], [2.21, 3.147, -9.523], [-2.155, 7.7, -7.652], [-0.014, 6.098, -7.655], [4.358, 6.088, -7.64], [-4.273, 6.11, -7.622], [-0.012, 12.253, -7.567], [2.181, 7.602, -7.534], [-6.479, 7.613, -7.527], [6.511, 7.637, -7.533], [-4.336, 4.599, -5.42], [0.0, 10.731, -5.42], [0.0, 4.599, -5.42], [4.336, 4.599, -5.42], [-2.168, 9.198, -5.42], [2.168, 3.066, -5.42], [2.168, 9.198, -5.42], [-2.168, 3.066, -5.42], [-2.168, 7.665, -3.252], [2.168, 1.533, -3.252], [2.168, 7.665, -3.252], [-2.168, 1.533, -3.252], [0.0, 0.0, -3.252], [4.336, 6.132, -3.252], [-4.336, 6.132, -3.252], [0.0, 6.132, -3.252], [0.0, 10.731, -1.084], [4.336, 4.599, -1.084], [-4.336, 4.599, -1.084], [0.0, 4.599, -1.084], [2.168, 3.066, -1.084], [-2.168, 3.066, -1.084], [-2.168, 9.198, -1.084], [2.168, 9.198, -1.084], [2.168, 1.533, 1.084], [-2.168, 1.533, 1.084], [-2.168, 7.665, 1.084], [2.168, 7.665, 1.084], [4.336, 6.132, 1.084], [0.0, 6.132, 1.084], [-8.672, 6.132, 1.084], [-4.336, 6.132, 1.084], [4.336, 4.599, 3.252], [0.0, 4.599, 3.252], [0.0, 10.731, 3.252], [-4.336, 4.599, 3.252], [-2.168, 3.066, 3.252], [2.168, 9.198, 3.252], [2.168, 3.066, 3.252], [-2.168, 9.198, 3.252], [-2.168, 1.533, 5.42], [2.168, 7.665, 5.42], [2.168, 1.533, 5.42], [-2.168, 7.665, 5.42], [0.0, 6.132, 5.42], [-4.336, 6.132, 5.42], [4.336, 6.132, 5.42], [0.0, 0.0, 5.42], [-2.167, 3.129, 7.506], [0.018, 4.579, 7.525], [-0.038, 10.645, 7.532], [-4.361, 4.599, 7.574], [2.168, 9.176, 7.601], [2.164, 3.02, 7.641], [4.306, 4.593, 7.638], [-2.239, 9.128, 7.689], [6.503, 7.566, 9.55], [-0.115, 6.187, 9.582], [-4.304, 6.24, 9.64], [0.12, 12.048, 9.714], [2.105, 7.626, 9.755], [4.303, 6.036, 9.931], [2.192, 1.606, 9.936], [-2.181, 7.759, 10.001], [-0.057, 4.638, 11.681], [-2.677, 2.784, 11.771], [-0.076, 1.661, 11.81], [5.174, 4.009, 11.874], [-4.426, 4.907, 11.961], [0.045, 10.589, 12.156], [2.111, 8.511, 12.267], [4.358, 6.915, 12.499], [-2.162, 7.526, 13.551], [2.234, 4.528, 13.65], [2.234, 10.543, 13.628], [4.278, 9.059, 13.645], [6.604, 7.502, 13.699], [0.038, 6.1, 13.775], [-4.346, 9.066, 13.881], [0.005, 0.07, 13.859], [-1.811, 10.156, 13.912], [-5.953, 7.023, 13.965], [0.369, 8.541, 13.924], [-1.761, 4.093, 14.095], [2.536, 7.055, 14.07], [4.816, 5.427, 14.147], [-3.874, 5.498, 14.263], [0.427, 2.376, 14.445], [6.929, 5.942, 15.599], [2.611, 9.054, 15.593], [-3.9, 7.42, 15.713], [2.533, 2.907, 15.745], [0.415, 10.505, 15.689], [0.482, 4.382, 15.744], [-1.852, 6.047, 15.742], [4.727, 7.481, 15.728], [-1.383, 8.457, 16.008], [-5.619, 5.371, 15.946], [2.95, 5.366, 16.087], [-1.354, 2.274, 16.032], [-3.541, 3.914, 16.022], [0.821, 7.011, 16.053], [0.868, 0.791, 16.122], [5.196, 3.885, 16.116], [0.811, 2.786, 17.597], [-3.536, 5.846, 17.581], [-5.677, 7.358, 17.698], [-1.372, 4.316, 17.676], [-1.341, 10.331, 17.717], [2.972, 7.286, 17.715], [4.999, 5.897, 17.778], [0.68, 8.971, 17.772], [-3.014, 8.292, 17.937], [1.298, 5.254, 17.948], [3.32, 3.843, 17.99], [-0.996, 6.929, 17.967], [-0.989, 0.681, 18.025], [-5.325, 3.775, 18.003], [1.195, 11.408, 18.098], [5.522, 8.357, 18.098], [3.324, 5.739, 19.575], [-1.002, 8.796, 19.587], [5.495, 4.17, 19.653], [1.16, 7.252, 19.667], [1.198, 1.043, 19.68], [-3.154, 4.134, 19.678], [-1.101, 2.725, 19.711], [-5.436, 5.784, 19.754], [-0.484, 11.254, 19.911], [3.832, 8.214, 19.907], [5.882, 6.796, 19.951], [1.57, 9.872, 19.968], [1.561, 3.668, 19.99], [-2.774, 6.729, 19.986], [-4.938, 8.231, 20.093], [-0.618, 5.183, 20.087], [-2.793, 2.572, 21.491], [-7.108, 5.635, 21.585], [-0.598, 1.019, 21.597], [-4.953, 4.106, 21.645], [3.738, 3.991, 21.666], [-0.634, 7.067, 21.693], [1.42, 5.678, 21.725], [-2.885, 8.718, 21.721], [2.069, 1.955, 21.892], [-2.316, 5.074, 21.928], [-0.247, 3.636, 21.934], [-4.535, 6.707, 22.0], [4.107, 6.63, 21.926], [-0.205, 9.68, 21.939], [6.289, 5.082, 21.985], [1.972, 8.16, 22.03]]}}, {"contact_face": "(11-20)", "contact_strains_percent": [-4.2, -5.0], "area_angstrom2": 106.4, "formula": "Ga53Ni78Sb52Zr31", "electron_barrier_eV": 0.27, "hole_barrier_eV": 0.26, "interface_energy_J_per_m2": 0.79, "rough_electron_barriers_at_the_semiconductors_upper_and_lower_faces_from_the_field_in_its_middle_eV": [0.35, 0.2], "k_mesh": [4, 2, 1], "largest_force_eV_per_angstrom": 0.074, "relaxation_settled": true, "thickest_mixed_layer_angstrom": 1.5, "contact_atoms": 109, "contact_atoms_over_3.6_angstrom_from_the_semiconductors": 65, "structure_from_the_learned_potential": {"lattice_angstrom": [[8.672, 0.0, 0.0], [0.0, 12.264, 0.0], [3.916, 4.403, 41.407]], "species": ["Zr", "Zr", "Ni", "Ni", "Zr", "Ni", "Ni", "Zr", "Ni", "Ni", "Zr", "Zr", "Ni", "Ni", "Ni", "Ni", "Ni", "Ni", "Ni", "Ni", "Ni", "Ni", "Ni", "Ni", "Ni", "Zr", "Zr", "Zr", "Zr", "Zr", "Ni", "Ni", "Ni", "Ni", "Zr", "Ga", "Sb", "Zr", "Ga", "Sb", "Ga", "Sb", "Ga", "Sb", "Sb", "Ga", "Sb", "Ga", "Sb", "Ga", "Sb", "Ga", "Ga", "Sb", "Sb", "Sb", "Ga", "Ga", "Ga", "Sb", "Sb", "Sb", "Sb", "Sb", "Ga", "Ga", "Ga", "Ga", "Sb", "Sb", "Sb", "Sb", "Ga", "Ga", "Ga", "Ga", "Sb", "Sb", "Sb", "Sb", "Ga", "Ga", "Ga", "Ga", "Sb", "Sb", "Sb", "Sb", "Ga", "Ga", "Ga", "Ga", "Sb", "Sb", "Sb", "Sb", "Ga", "Ga", "Ga", "Ga", "Sb", "Sb", "Sb", "Sb", "Ga", "Ga", "Ga", "Ga", "Ga", "Ga", "Sb", "Sb", "Sb", "Sb", "Ga", "Ga", "Sb", "Sb", "Ga", "Ga", "Ga", "Ga", "Sb", "Sb", "Ga", "Ga", "Sb", "Sb", "Sb", "Sb", "Ga", "Ga", "Sb", "Ga", "Sb", "Ga", "Ga", "Ga", "Sb", "Sb", "Ni", "Ga", "Ni", "Ni", "Ni", "Ni", "Ni", "Zr", "Zr", "Ni", "Zr", "Zr", "Zr", "Zr", "Ni", "Ni", "Ni", "Ni", "Ni", "Ni", "Ni", "Ni", "Ni", "Ni", "Ni", "Ni", "Zr", "Zr", "Zr", "Zr", "Zr", "Ni", "Ni", "Ni", "Zr", "Ni", "Ni", "Ni", "Ni", "Ni", "Ni", "Ni", "Ni", "Ni", "Ni", "Ni", "Ni", "Ni", "Ni", "Ni", "Ni", "Ni", "Ni", "Ni", "Ni", "Ni", "Zr", "Zr", "Zr", "Zr", "Zr", "Zr", "Ni", "Ni", "Ni", "Ni", "Ni", "Ni", "Ni", "Ni", "Ni", "Ni", "Ni", "Ni"], "cartesian_positions_angstrom": [[1.115, 7.954, -16.819], [1.13, 3.659, -16.787], [8.273, 5.807, -16.806], [5.433, 3.768, -16.79], [3.878, 5.852, -16.755], [5.432, 7.875, -16.756], [5.517, 11.936, -16.72], [3.847, 1.598, -16.698], [8.201, 1.714, -16.687], [8.168, 9.92, -16.682], [1.152, 11.931, -16.649], [3.821, 9.998, -16.646], [6.248, 5.818, -15.628], [7.506, 3.834, -15.56], [6.128, 1.777, -15.514], [7.538, 7.799, -15.525], [6.116, 9.849, -15.472], [7.534, 11.967, -15.418], [3.271, 3.744, -15.378], [1.632, 5.775, -15.395], [3.122, 7.866, -15.212], [1.849, 1.727, -14.954], [1.735, 9.943, -14.918], [3.051, 11.916, -14.769], [0.995, 7.735, -14.124], [5.375, 3.968, -14.073], [5.359, 7.616, -14.043], [5.443, 11.974, -14.006], [8.202, 2.013, -13.932], [8.079, 9.711, -13.869], [3.917, 9.763, -13.814], [3.404, 5.765, -13.832], [0.803, 12.009, -13.773], [3.995, 1.807, -13.792], [8.204, 5.776, -13.72], [1.699, 3.934, -13.658], [2.642, 7.797, -12.316], [2.364, 10.802, -12.16], [5.649, 9.954, -12.174], [2.096, 1.472, -12.124], [7.728, 11.912, -12.108], [5.99, 1.905, -11.945], [4.748, 5.838, -11.858], [6.961, 7.588, -11.539], [8.613, 4.702, -10.142], [2.035, 3.098, -9.858], [4.353, 10.818, -9.796], [2.245, 9.108, -9.795], [0.035, 10.832, -9.779], [6.526, 3.136, -9.643], [4.295, 4.56, -9.632], [6.569, 9.26, -9.473], [8.648, 5.983, -7.749], [2.196, 1.59, -7.641], [2.085, 7.641, -7.611], [6.568, 1.52, -7.569], [4.363, 0.059, -7.562], [0.083, 0.026, -7.554], [4.279, 6.17, -7.55], [6.509, 7.582, -7.483], [0.0, 10.731, -5.42], [0.0, 4.599, -5.42], [4.336, 10.731, -5.42], [4.336, 4.599, -5.42], [2.168, 3.066, -5.42], [2.168, 9.198, -5.42], [6.504, 3.066, -5.42], [6.504, 9.198, -5.42], [2.168, 1.533, -3.252], [2.168, 7.665, -3.252], [6.504, 1.533, -3.252], [6.504, 7.665, -3.252], [4.336, 6.132, -3.252], [4.336, 0.0, -3.252], [0.0, 6.132, -3.252], [0.0, 0.0, -3.252], [4.336, 4.599, -1.084], [4.336, 10.731, -1.084], [0.0, 4.599, -1.084], [0.0, 10.731, -1.084], [6.504, 9.198, -1.084], [6.504, 3.066, -1.084], [2.168, 9.198, -1.084], [2.168, 3.066, -1.084], [6.504, 7.665, 1.084], [6.504, 1.533, 1.084], [2.168, 7.665, 1.084], [2.168, 1.533, 1.084], [0.0, 0.0, 1.084], [0.0, 6.132, 1.084], [4.336, 0.0, 1.084], [4.336, 6.132, 1.084], [0.0, 10.731, 3.252], [0.0, 4.599, 3.252], [4.336, 10.731, 3.252], [4.336, 4.599, 3.252], [2.168, 3.066, 3.252], [2.168, 9.198, 3.252], [6.504, 3.066, 3.252], [6.504, 9.198, 3.252], [2.168, 1.533, 5.42], [2.168, 7.665, 5.42], [6.504, 1.533, 5.42], [6.504, 7.665, 5.42], [4.336, 6.132, 5.42], [4.336, 0.0, 5.42], [0.0, 6.132, 5.42], [0.0, 0.0, 5.42], [2.162, 9.23, 7.56], [2.164, 3.083, 7.566], [4.364, 4.568, 7.577], [8.634, 10.716, 7.584], [8.657, 4.607, 7.597], [4.345, 10.753, 7.601], [6.474, 9.175, 7.611], [6.529, 3.022, 7.654], [2.146, 7.592, 9.638], [2.169, 1.466, 9.655], [4.31, 6.128, 9.718], [8.659, 0.015, 9.727], [4.434, 0.072, 9.743], [8.581, 6.148, 9.766], [6.435, 7.699, 9.84], [6.566, 1.618, 9.956], [1.966, 3.154, 11.627], [2.338, 9.214, 11.65], [4.224, 4.507, 11.82], [0.13, 10.643, 11.842], [4.391, 10.855, 11.934], [8.542, 4.71, 11.984], [6.568, 9.235, 12.044], [6.286, 2.916, 12.436], [1.618, 1.856, 13.974], [3.992, 0.239, 14.058], [2.8, 8.078, 14.048], [0.848, 5.951, 14.221], [3.441, 4.082, 14.332], [1.007, 10.401, 14.388], [7.012, 0.015, 14.585], [6.856, 8.196, 14.621], [5.647, 2.142, 14.68], [6.93, 4.119, 14.939], [7.793, 6.107, 15.994], [7.795, 10.219, 16.053], [4.85, 8.195, 16.133], [7.747, 2.057, 16.132], [5.061, 12.274, 16.192], [3.406, 10.293, 16.192], [0.831, 3.976, 16.24], [4.954, 4.067, 16.234], [3.397, 6.119, 16.254], [0.718, 8.161, 16.275], [3.476, 1.987, 16.321], [0.792, 0.106, 16.318], [7.032, 8.169, 17.3], [5.718, 6.129, 17.326], [5.708, 10.217, 17.348], [7.137, 4.116, 17.402], [7.143, 12.23, 17.409], [5.754, 2.044, 17.456], [1.383, 6.115, 17.808], [1.4, 10.225, 17.815], [2.782, 8.187, 17.817], [2.779, 4.083, 17.86], [2.794, 12.248, 17.876], [1.435, 2.046, 17.914], [7.764, 10.181, 18.992], [7.756, 6.165, 18.982], [5.07, 8.171, 19.001], [5.07, 4.123, 19.023], [7.789, 2.045, 19.022], [3.469, 10.207, 19.033], [3.454, 6.139, 19.034], [0.706, 8.173, 19.028], [5.082, 12.224, 19.036], [0.686, 4.096, 19.042], [0.695, 12.249, 19.062], [3.506, 2.038, 19.093], [2.789, 8.168, 20.281], [2.795, 12.26, 20.313], [2.784, 4.09, 20.291], [1.368, 6.128, 20.27], [1.378, 10.212, 20.283], [1.386, 2.046, 20.322], [5.729, 6.138, 20.609], [5.738, 10.202, 20.634], [5.728, 2.046, 20.584], [7.112, 8.168, 20.643], [7.127, 12.253, 20.607], [7.126, 4.098, 20.587], [5.058, 8.16, 21.863], [5.061, 12.27, 21.84], [5.039, 4.086, 21.834], [7.799, 6.12, 21.847], [7.785, 10.212, 21.865], [7.801, 2.053, 21.84], [0.703, 8.163, 21.835], [0.7, 12.261, 21.849], [0.714, 4.092, 21.865], [3.455, 6.12, 21.853], [3.476, 10.214, 21.843], [3.462, 2.053, 21.88], [7.137, 8.137, 23.144], [7.128, 12.3, 23.097], [7.1, 4.078, 23.057], [5.73, 6.086, 23.066], [5.722, 10.215, 23.126], [5.742, 2.076, 23.06], [1.379, 6.122, 23.434], [1.388, 10.216, 23.368], [1.354, 2.048, 23.441], [2.776, 8.161, 23.397], [2.759, 12.271, 23.415], [2.808, 4.087, 23.467]]}, "structure_relaxed_in_r2scan": {"lattice_angstrom": [[8.672, 0.0, 0.0], [0.0, 12.264, 0.0], [3.917, 4.401, 41.437]], "species": ["Zr", "Zr", "Ni", "Ni", "Zr", "Ni", "Ni", "Zr", "Ni", "Ni", "Zr", "Zr", "Ni", "Ni", "Ni", "Ni", "Ni", "Ni", "Ni", "Ni", "Ni", "Ni", "Ni", "Ni", "Ni", "Zr", "Zr", "Zr", "Zr", "Zr", "Ni", "Ni", "Ni", "Ni", "Zr", "Ga", "Sb", "Zr", "Ga", "Sb", "Ga", "Sb", "Ga", "Sb", "Sb", "Ga", "Sb", "Ga", "Sb", "Ga", "Sb", "Ga", "Ga", "Sb", "Sb", "Sb", "Ga", "Ga", "Ga", "Sb", "Sb", "Sb", "Sb", "Sb", "Ga", "Ga", "Ga", "Ga", "Sb", "Sb", "Sb", "Sb", "Ga", "Ga", "Ga", "Ga", "Sb", "Sb", "Sb", "Sb", "Ga", "Ga", "Ga", "Ga", "Sb", "Sb", "Sb", "Sb", "Ga", "Ga", "Ga", "Ga", "Sb", "Sb", "Sb", "Sb", "Ga", "Ga", "Ga", "Ga", "Sb", "Sb", "Sb", "Sb", "Ga", "Ga", "Ga", "Ga", "Ga", "Ga", "Sb", "Sb", "Sb", "Sb", "Ga", "Ga", "Sb", "Sb", "Ga", "Ga", "Ga", "Ga", "Sb", "Sb", "Ga", "Ga", "Sb", "Sb", "Sb", "Sb", "Ga", "Ga", "Sb", "Ga", "Sb", "Ga", "Ga", "Ga", "Sb", "Sb", "Ni", "Ga", "Ni", "Ni", "Ni", "Ni", "Ni", "Zr", "Zr", "Ni", "Zr", "Zr", "Zr", "Zr", "Ni", "Ni", "Ni", "Ni", "Ni", "Ni", "Ni", "Ni", "Ni", "Ni", "Ni", "Ni", "Zr", "Zr", "Zr", "Zr", "Zr", "Ni", "Ni", "Ni", "Zr", "Ni", "Ni", "Ni", "Ni", "Ni", "Ni", "Ni", "Ni", "Ni", "Ni", "Ni", "Ni", "Ni", "Ni", "Ni", "Ni", "Ni", "Ni", "Ni", "Ni", "Ni", "Zr", "Zr", "Zr", "Zr", "Zr", "Zr", "Ni", "Ni", "Ni", "Ni", "Ni", "Ni", "Ni", "Ni", "Ni", "Ni", "Ni", "Ni"], "cartesian_positions_angstrom": [[1.112, 7.933, -16.845], [1.133, 3.68, -16.803], [8.27, 5.806, -16.836], [5.433, 3.768, -16.806], [3.876, 5.844, -16.767], [5.426, 7.875, -16.772], [5.512, 11.936, -16.74], [3.84, 1.607, -16.72], [8.21, 1.712, -16.716], [8.179, 9.922, -16.702], [1.165, 11.936, -16.661], [3.816, 9.997, -16.669], [6.267, 5.814, -15.645], [7.51, 3.829, -15.576], [6.134, 1.773, -15.531], [7.537, 7.809, -15.534], [6.105, 9.851, -15.49], [7.538, 11.959, -15.445], [3.268, 3.73, -15.388], [1.624, 5.794, -15.386], [3.121, 7.861, -15.222], [1.852, 1.721, -14.949], [1.743, 9.949, -14.948], [3.056, 11.924, -14.764], [1.0, 7.783, -14.11], [5.369, 3.98, -14.1], [5.357, 7.584, -14.076], [5.464, 11.981, -14.034], [8.202, 2.007, -13.964], [8.043, 9.723, -13.897], [3.904, 9.749, -13.824], [3.4, 5.751, -13.859], [0.807, 11.995, -13.768], [4.009, 1.807, -13.78], [8.261, 5.803, -13.716], [1.714, 3.893, -13.653], [2.638, 7.765, -12.315], [2.346, 10.761, -12.146], [5.613, 9.939, -12.191], [2.142, 1.416, -12.113], [7.738, 11.92, -12.084], [6.013, 1.902, -11.944], [4.708, 5.829, -11.845], [6.909, 7.569, -11.54], [8.604, 4.705, -10.163], [2.022, 3.074, -9.886], [4.35, 10.843, -9.802], [2.255, 9.108, -9.769], [0.007, 10.829, -9.77], [6.512, 3.139, -9.635], [4.271, 4.555, -9.629], [6.544, 9.252, -9.468], [8.649, 5.964, -7.759], [2.186, 1.595, -7.643], [2.078, 7.635, -7.597], [6.561, 1.526, -7.56], [4.357, 0.065, -7.556], [0.074, 0.033, -7.549], [4.272, 6.164, -7.55], [6.511, 7.571, -7.481], [0.0, 10.731, -5.42], [0.0, 4.599, -5.42], [4.336, 10.731, -5.42], [4.336, 4.599, -5.42], [2.168, 3.066, -5.42], [2.168, 9.198, -5.42], [6.504, 3.066, -5.42], [6.504, 9.198, -5.42], [2.168, 1.533, -3.252], [2.168, 7.665, -3.252], [6.504, 1.533, -3.252], [6.504, 7.665, -3.252], [4.336, 6.132, -3.252], [4.336, 0.0, -3.252], [0.0, 6.132, -3.252], [0.0, 0.0, -3.252], [4.336, 4.599, -1.084], [4.336, 10.731, -1.084], [0.0, 4.599, -1.084], [0.0, 10.731, -1.084], [6.504, 9.198, -1.084], [6.504, 3.066, -1.084], [2.168, 9.198, -1.084], [2.168, 3.066, -1.084], [6.504, 7.665, 1.084], [6.504, 1.533, 1.084], [2.168, 7.665, 1.084], [2.168, 1.533, 1.084], [0.0, 0.0, 1.084], [0.0, 6.132, 1.084], [4.336, 0.0, 1.084], [4.336, 6.132, 1.084], [0.0, 10.731, 3.252], [0.0, 4.599, 3.252], [4.336, 10.731, 3.252], [4.336, 4.599, 3.252], [2.168, 3.066, 3.252], [2.168, 9.198, 3.252], [6.504, 3.066, 3.252], [6.504, 9.198, 3.252], [2.168, 1.533, 5.42], [2.168, 7.665, 5.42], [6.504, 1.533, 5.42], [6.504, 7.665, 5.42], [4.336, 6.132, 5.42], [4.336, 0.0, 5.42], [0.0, 6.132, 5.42], [0.0, 0.0, 5.42], [2.17, 9.242, 7.555], [2.165, 3.084, 7.565], [4.372, 4.555, 7.569], [8.636, 10.72, 7.589], [8.665, 4.616, 7.594], [4.355, 10.762, 7.596], [6.478, 9.184, 7.602], [6.543, 3.027, 7.646], [2.175, 7.585, 9.614], [2.177, 1.45, 9.646], [4.331, 6.111, 9.703], [8.654, 0.001, 9.751], [4.459, 0.083, 9.737], [8.602, 6.168, 9.758], [6.443, 7.699, 9.815], [6.582, 1.643, 9.955], [1.997, 3.173, 11.582], [2.356, 9.229, 11.608], [4.256, 4.524, 11.835], [0.128, 10.613, 11.859], [4.405, 10.879, 11.931], [8.578, 4.739, 11.976], [6.559, 9.205, 12.038], [6.318, 2.902, 12.451], [1.638, 1.836, 13.948], [3.948, 0.235, 14.063], [2.782, 8.086, 14.036], [0.913, 5.946, 14.213], [3.391, 4.092, 14.322], [1.04, 10.41, 14.372], [6.983, -0.002, 14.608], [6.857, 8.204, 14.605], [5.641, 2.128, 14.691], [6.924, 4.101, 14.964], [7.809, 6.115, 15.981], [7.798, 10.207, 16.062], [4.861, 8.193, 16.099], [7.747, 2.038, 16.162], [5.039, 12.279, 16.2], [3.387, 10.281, 16.197], [0.832, 3.971, 16.234], [4.934, 4.074, 16.229], [3.366, 6.121, 16.255], [0.71, 8.169, 16.3], [3.472, 2.012, 16.335], [0.816, 0.113, 16.305], [7.017, 8.164, 17.281], [5.714, 6.132, 17.286], [5.704, 10.209, 17.328], [7.124, 4.116, 17.395], [7.129, 12.222, 17.389], [5.745, 2.043, 17.438], [1.364, 6.118, 17.814], [1.385, 10.226, 17.812], [2.781, 8.183, 17.819], [2.769, 4.085, 17.866], [2.788, 12.252, 17.875], [1.421, 2.043, 17.919], [7.756, 10.181, 18.996], [7.74, 6.165, 18.988], [5.072, 8.155, 19.014], [5.072, 4.122, 19.02], [7.776, 2.048, 19.017], [3.47, 10.204, 19.04], [3.45, 6.138, 19.046], [0.693, 8.173, 19.038], [5.08, 12.232, 19.027], [0.673, 4.098, 19.05], [0.683, 12.25, 19.065], [3.505, 2.042, 19.1], [2.79, 8.171, 20.29], [2.795, 12.258, 20.314], [2.785, 4.091, 20.301], [1.355, 6.128, 20.286], [1.368, 10.214, 20.293], [1.379, 2.044, 20.329], [5.723, 6.133, 20.625], [5.729, 10.203, 20.629], [5.718, 2.045, 20.599], [7.111, 8.168, 20.652], [7.127, 12.254, 20.61], [7.125, 4.095, 20.597], [5.052, 8.16, 21.862], [5.059, 12.267, 21.843], [5.031, 4.083, 21.852], [7.801, 6.122, 21.858], [7.788, 10.214, 21.861], [7.798, 2.05, 21.851], [0.704, 8.169, 21.847], [0.701, 12.264, 21.854], [0.716, 4.086, 21.869], [3.446, 6.125, 21.859], [3.468, 10.215, 21.851], [3.456, 2.046, 21.89], [7.134, 8.142, 23.148], [7.13, 12.293, 23.109], [7.095, 4.077, 23.06], [5.72, 6.093, 23.078], [5.724, 10.21, 23.119], [5.735, 2.07, 23.069], [1.374, 6.116, 23.434], [1.385, 10.22, 23.374], [1.348, 2.05, 23.447], [2.779, 8.158, 23.403], [2.757, 12.277, 23.425], [2.819, 4.085, 23.467]]}}], "notes_on_the_results": {"notes": ["in all of its cells the two crystals have mixed, so the interface isn't abrupt: the barrier there is that of the mixed layer found, and not of the contact's own crystal and face, and the interface energy includes the heat of that reaction, as far as this thin cell and short search let it go", "the search could add or remove atoms at the chemical potentials given, as if from a reservoir, and the interface energy includes what that gained; had the two crystals been their only source, with pure elements left over, the same cells would give 1.00 J/m², or less if those elements reacted in turn", "the calculated gap is 0.2 to 0.4 eV narrower than the measured one"]}, "run_times": ["structure search with the learned potential PET-MAD, 3 runs (208 to 237 atoms): 980 to 1,459 s each on 16 vCPUs (AMD EPYC).", "r²SCAN relaxation in our DFT code, 2 runs (208 to 214 atoms): 284 to 288 s each on 60 vCPUs (AMD EPYC).", "r²SCAN single point in our DFT code (208 atoms): 2,083 s on 60 vCPUs (AMD EPYC).", "r²SCAN single point in our DFT code (214 atoms): 262 s on 60 vCPUs (AMD EPYC)."]}